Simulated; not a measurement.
{"formula": "CoSb(PO4)2", "space_group": "P-1", "property": "Bader charges", "method": {"name": "r²SCAN+U (U = 2.3 eV on Co), with Bader's analysis of the density", "program": "our DFT code", "known_error": "In our tests on over 100 crystals, our DFT code's and VASP's mean charges of an element differed by 0.01 e in the median, and by about 0.3 e at most, in perchlorates, where our DFT code's match a calculation with all the electrons."}, "notes": ["Sites are numbered by element in the order of the structure's list, and are given only where an element's atoms differ by 0.05 e or more.", "A Bader charge is not an oxidation state: in a salt it's usually smaller, and in an alloy it also counts how the atoms share the space.", "Our own script averages the atoms' charges, and gives any maximum of the density on a bond between two like atoms of a non-metal or metalloid to those atoms.", "The values leave out spin–orbit coupling.", "The remaining notes are on the crystal's structure and ground state.", "In our tests on oxides, the gap in r²SCAN with a U missed measured ones by 0.5 eV on average, and was about as often too wide as too narrow.", "r²SCAN+U can choose the wrong magnetic order, or give one to a crystal that really has none."], "structure": {"cell": {"a": 4.863, "b": 9.872, "c": 12.564, "alpha": 89.55, "beta": 89.64, "gamma": 82.7}, "sites": [["Co", "2i", 0.1049, 0.2788, 0.1723], ["Co", "2i", 0.154, 0.2944, 0.615], ["Sb", "2i", 0.2778, 0.8239, 0.6055], ["Sb", "2i", 0.4382, 0.7942, 0.1251], ["P", "2i", 0.0964, 0.3953, 0.8689], ["P", "2i", 0.1872, 0.3964, 0.3816], ["P", "2i", 0.2767, 0.9205, 0.3577], ["P", "2i", 0.3546, 0.9102, 0.8888], ["O", "2i", 0.094, 0.5456, 0.8681], ["O", "2i", 0.108, 0.6536, 0.6201], ["O", "2i", 0.131, 0.8296, 0.4364], ["O", "2i", 0.1403, 0.55, 0.3769], ["O", "2i", 0.15, 0.0691, 0.3687], ["O", "2i", 0.1955, 0.8426, 0.8052], ["O", "2i", 0.2004, 0.6436, 0.1265], ["O", "2i", 0.2068, 0.8696, 0.2423], ["O", "2i", 0.2337, 0.8711, 0.0008], ["O", "2i", 0.2748, 0.3182, 0.7744], ["O", "2i", 0.2832, 0.3265, 0.9611], ["O", "2i", 0.2974, 0.0692, 0.8756], ["O", "2i", 0.3371, 0.1257, 0.1131], ["O", "2i", 0.3503, 0.3318, 0.2854], ["O", "2i", 0.3503, 0.3352, 0.4798], ["O", "2i", 0.414, 0.1019, 0.6258]], "relaxed_in": "r²SCAN+U (U = 2.3 eV on Co)", "starting_structure": "a calculated one from the Materials Project"}, "values": {"mean_charges_e": {"Co": 1.49, "Sb": 2.65, "P": 3.87, "O": -1.49}, "charges_of_unlike_sites_e": {"Sb1": 2.13, "Sb2": 3.17, "O1": -1.51, "O2": -1.48, "O3": -1.49, "O4": -1.52, "O5": -1.51, "O6": -1.51, "O7": -1.47, "O8": -1.43, "O9": -1.43, "O10": -1.45, "O11": -1.44, "O12": -1.45, "O13": -1.52, "O14": -1.5, "O15": -1.5, "O16": -1.54}, "mean_basin_volumes_Å3": {"Co": 10.8, "Sb": 12.7, "P": 2.8, "O": 14.9}}, "ground_state": {"method": "r²SCAN+U", "program": "our DFT code", "energy_above_hull_meV_per_atom": 60, "magnetic_order": "ferrimagnetic", "kind_of_order_is_decided_in_this_method": false}, "notes_on_the_results": {"notes": ["The remaining notes are on the crystal's structure and ground state.", "The crystal's relaxation began in space group P1 with 48 atoms in the primitive cell, and ended within 0.03 Å of the higher symmetry of space group P-1."]}, "run_times": {"this_property": ["Our DFT code, r²SCAN+U single point with Bader charges (48 atoms, 64 k-points, spin-polarised): 7.8 min on 16 vCPUs (Intel Xeon)."]}}